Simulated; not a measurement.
{"formula": "Ga4SnSe7", "space_group": "Pc", "property": "relaxed structure and ground state", "method": {"name": "optB86b-vdW", "program": "VASP 6.6.1", "in_general": "The crystal is relaxed with density functional theory in VASP, a plane-wave PAW code, using optB86b-vdW, a nonlocal van der Waals functional, with spin. DFT starts from a learned potential's guess (PET-MAD or PET-OMat) where that lies near the starting structure, and from the starting structure too where the guess goes far. A few collinear magnetic orders are tried wherever a moment survives, and the relaxation keeps the starting symmetry unless such an order lowers it. All this is at 0 K, for perfectly ordered crystals, without zero-point energy, spin–orbit coupling or a Hubbard U. VASP gives the energies, forces and stresses, and our own optimiser moves the atoms and the cell, with the stress corrected for the finite cutoff."}, "values": {"volume_Å3_per_atom": 26.74, "density_g_per_cm3": 4.92, "formation_energy_eV_per_atom": -0.55, "band_gap_eV": 1.63, "least_direct_gap_eV": 1.63, "magnetic_order": "none"}, "structure": {"cell": {"a": 7.631, "b": 6.709, "c": 13.112, "beta": 107.02}, "sites": [["Ga", "2a", 0, 0.0623, 0], ["Ga", "2a", 0.2509, 0.4231, 0.5077], ["Ga", "2a", 0.3746, 0.2476, 0.2427], ["Ga", "2a", 0.5034, 0.0733, 0.0026], ["Sn", "2a", 0.8435, 0.3738, 0.1923], ["Se", "2a", 0.0905, 0.0594, 0.1953], ["Se", "2a", 0.2098, 0.2448, 0.9199], ["Se", "2a", 0.3874, 0.4108, 0.696], ["Se", "2a", 0.4927, 0.2704, 0.4401], ["Se", "2a", 0.6138, 0.0508, 0.1975], ["Se", "2a", 0.7287, 0.273, 0.953], ["Se", "2a", 0.9514, 0.2771, 0.4354]], "relaxed_in": "optB86b-vdW", "starting_structure": "a measured one from the Crystallography Open Database", "before_relaxation": {"space_group": "Pc", "cell": {"a": 7.577, "b": 6.666, "c": 13.023, "beta": 106.68}, "sites": [["Ga", "2a", 0, 0.0616, 0], ["Ga", "2a", 0.2491, 0.4235, 0.5075], ["Ga", "2a", 0.3723, 0.2482, 0.2421], ["Ga", "2a", 0.5039, 0.0732, 0.0023], ["Sn", "2a", 0.8464, 0.3718, 0.1912], ["Se", "2a", 0.09, 0.0601, 0.1941], ["Se", "2a", 0.2121, 0.2449, 0.9241], ["Se", "2a", 0.3688, 0.412, 0.6948], ["Se", "2a", 0.4854, 0.2689, 0.439], ["Se", "2a", 0.6092, 0.056, 0.1958], ["Se", "2a", 0.7288, 0.2666, 0.9505], ["Se", "2a", 0.9546, 0.2755, 0.4351]]}}, "measured": ["Measured at an unlisted temperature: a = 7.577 Å, b = 6.666 Å, c = 13.023 Å and β = 106.68° (Luo et al., Chemistry of Materials, 2014; COD 4001921). The relaxed volume is 1.9% larger. In the measured cell, the relaxed fractional coordinates put every atom within 0.13 Å of its measured place."], "notes_on_the_results": {"notes": ["Relaxed Ga₄SnSe₇: space group Pc, 24 atoms in the primitive cell, 26.74 Å³ per atom, 4.92 g/cm³", "Neighbours: Ga1, Ga2, Ga3 and Ga4 have 4 Se at 2.38 to 2.49 Å [GaSe₄ tetrahedron, angles 100 to 122°]. Sn has 4 Se at 2.80 to 3.12 Å [SnSe₄, all to one side, with angles of 78, 81, 82 and 155°]. Se1, Se5, Se6 and Se7 have 2 Ga at 2.41 to 2.46 Å (100 to 103° apart) and 1 Sn at 2.80 to 3.12 Å. Se2 and Se4 have 3 Ga at 2.44 to 2.49 Å. Se3 has 2 Ga at 2.38 Å (101° apart). The shortest Ga–Sn distance is 3.63 Å and Ga–Ga 3.68 Å.", "Formation energy: −0.550 eV per atom, from α-Ga (space group Cmce), white Sn (space group I4_1/amd; optB86b-vdW puts this form 23 meV per atom lower than grey Sn) and trigonal Se (space group P3_121).", "Magnetism: no moments survive from a start with parallel spins.", "Band gap (optB86b-vdW): 1.63 eV, direct, at Γ. The valence bands are as high at the zone-boundary point k = (0.5, 0, 0), to within 0.01 eV. Here k is in the reciprocal axes of the conventional cell."]}, "run_times": {"this_calculation": ["The learned potential PET-MAD, first guess at the structure, which DFT may not use (24 atoms): 11 s on 4 vCPUs (AMD EPYC).", "VASP, optB86b-vdW single point, 2 runs (24 atoms): 1.8 min (12 k-points, spin-polarised, light settings) and 2.7 min (36 k-points) on 32 vCPUs (AMD EPYC).", "The learned potential PET-OMat, finite-difference Hessian to precondition DFT's relaxation (24 atoms): 13 s on 4 vCPUs (AMD EPYC).", "VASP, optB86b-vdW relaxation (24 atoms, 12 k-points, 5 steps): 5.5 min on 32 vCPUs (AMD EPYC).", "VASP, optB86b-vdW single point with band energies (24 atoms, 18 k-points, bands at 100 k-points): 11 min on 32 vCPUs (AMD EPYC).", "Together these used 11 vCPU-hours."]}}